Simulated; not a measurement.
{"formula": "TaNbIr2", "space_group": "P4/mmm", "property": "relaxed structure and formation energy", "method": {"name": "r²SCAN", "program": "dft", "known_error": "On alloys and other crystals with few anions or none in our tests, it missed measured formation enthalpies by 0.05 eV per atom and volumes by 1.5% on average. Its competing phases and elements may have used any of our builds. Put on one zero, their energies agreed within 0.13 meV per atom in nine of ten, but about one magnetic run in fifty ended in another state."}, "notes": ["A learned potential took the relaxation's first steps, and DFT finished it. No distortion of lower symmetry was looked for, except any that an order of spins or orbitals brings, so the crystal may be unstable against one.", "The values with spin–orbit coupling rest on a further run, with no atom moved. All the others leave it out.", "The hull is built from a list of measured and predicted phases of these elements, in the same method. Most of those were relaxed by a learned potential and then loosely by DFT, which in a few left the potential's cell as it was.", "In our tests the cohesive energies of 22 transition metals missed by 0.4 eV per atom on average, and a compound carries its elements' errors in proportion.", "The states at the Fermi level are averaged over about 0.1 eV.", "The formation energy is relative to bcc Ta, bcc Nb and fcc Ir.", "Our list of phases has no other structure of this formula, so none was compared."], "structure": {"cell": {"a": 2.868, "c": 7.707}, "sites": [["Ta", "1a", 0, 0, 0], ["Nb", "1b", 0, 0, 0.5], ["Ir", "2h", 0.5, 0.5, 0.2469]], "relaxed_in": "r²SCAN", "before_relaxation": {"source": "a calculated one from the Alexandria database", "space_group": "P4/mmm", "cell": {"a": 2.882, "c": 7.769}, "sites": [["Ta", "1a", 0, 0, 0], ["Nb", "1b", 0, 0, 0.5], ["Ir", "2h", 0.5, 0.5, 0.2466]]}}, "values": {"formation_energy_eV_per_atom": -0.619, "energy_above_hull_meV_per_atom": 15, "cohesive_energy_eV_per_atom": 7.78, "band_gap_eV": 0.0, "states_at_fermi_level_per_eV_per_atom": 0.73, "unenhanced_sommerfeld_coefficient_mJ_per_K2_per_mol_of_atoms": 1.72, "density_g_per_cm3": 17.25, "volume_Å3_per_atom": 15.84, "magnetic_order": "none", "formation_energy_with_spin_orbit_eV_per_atom": -0.619, "band_gap_with_spin_orbit_eV": 0.0, "states_at_fermi_level_with_spin_orbit_per_eV_per_atom": 0.74, "dimensions_of_bonding": 3, "is_polar": false, "nearest_neighbours_Å": {"Ta–Ir": 2.78, "Nb–Ir": 2.81}, "neighbours": {"Ta": "8 Ir at 2.78 Å and 4 Ta at 2.87 Å [cuboctahedron]", "Nb": "8 Ir at 2.81 Å and 4 Nb at 2.87 Å [cuboctahedron]", "Ir": "4 Ta at 2.78 Å, 4 Nb at 2.81 Å and 4 Ir at 2.87 Å [cuboctahedron]"}, "shortest_distances_of_other_pairs_Å": {"Ta–Nb": 3.85}, "lowest_mixture_of_other_formulas": [{"formula": "TaIr2", "space_group": "I4_1/amd", "share_of_atoms": 0.375, "formation_energy_eV_per_atom": -0.723, "structure_is_from": "our own calculations"}, {"formula": "Ta2NbIr3", "space_group": "Imma", "share_of_atoms": 0.375, "formation_energy_eV_per_atom": -0.643, "structure_is_from": "Alexandria"}, {"formula": "Nb3Ir", "space_group": "Pm-3n", "share_of_atoms": 0.25, "formation_energy_eV_per_atom": -0.487, "structure_is_from": "the Materials Project"}], "energy_above_that_mixture_meV_per_atom": 15}, "notes_on_the_results": {"notes": ["The relaxed crystal is itself among the listed phases, one from Alexandria.", "No lower state came from starting with parallel or opposed spins."]}, "run_times": {"relaxation_and_ground_state": ["The learned potential PET-MAD, first guess at the structure, which DFT may not use (4 atoms): 12 s on 4 vCPUs (AMD EPYC).", "r²SCAN single point, 10 runs: from 4 s (4 atoms, 486 k-points, light settings) to 18 s (8 atoms, 288 k-points, spin-polarised, light settings) on 4 vCPUs (AMD EPYC), summing to 87 s.", "r²SCAN relaxation (4 atoms, 588 k-points, 5 steps): 10 s on 4 vCPUs (AMD EPYC).", "r²SCAN relaxation (4 atoms, 3,380 k-points, 6 steps): 10 s on 16 vCPUs (AMD EPYC).", "r²SCAN single point with band energies (4 atoms, 726 k-points, bands at 288 k-points): 9 s on 4 vCPUs (AMD EPYC).", "r²SCAN single point with density of states (4 atoms, 2,250 k-points): 15 s on 4 vCPUs (AMD EPYC).", "r²SCAN+SOC single point with density of states (4 atoms, 2,250 k-points): 15 s on 16 vCPUs (AMD EPYC).", "Together these used 16 vCPU-minutes."]}}